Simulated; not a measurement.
{"formula": "SiC", "space_group": "R3m", "property": "doping limits", "method": {"name": "r²SCAN supercells of the charged native defects, at one k-point, corrected for their size, and set against HSE06's band edges", "program": "VASP 6.6.1, with our DFT code for the band edges and the permittivity, and pydefect 0.10.1 for the correction", "known_error": "Where two crystals' limits differed by 0.75 eV or more, the one with the lower value had reached the higher measured carrier density in 26 of 26 p-type pairs, mostly against three oxides, and 36 of 47 n-type ones, and in wide gaps the limits can be too hopeful by 0.7 eV or more."}, "notes": ["A limit is the Fermi level at which the first of these native defects costs nothing, and says nothing of whether a dopant dissolves or is shallow.", "The remaining notes are on the crystal's structure and ground state.", "The gap in r²SCAN is typically 20 to 30% too narrow, by our tests."], "values": {"host_band_gap_eV": 2.61, "p_type_limit_above_valence_band_eV": -0.64, "n_type_limit_below_conduction_band_eV": -1.85, "growth_for_these_limits": "the best for each doping"}, "structure": {"cell": {"a": 3.079, "c": 60.41}, "sites": [["Si", "3a", 0, 0, 0], ["Si", "3a", 0, 0, 0.0834], ["Si", "3a", 0, 0, 0.2083], ["Si", "3a", 0, 0, 0.2917], ["Si", "3a", 0, 0, 0.4584], ["Si", "3a", 0, 0, 0.5833], ["Si", "3a", 0, 0, 0.7084], ["Si", "3a", 0, 0, 0.8333], ["C", "3a", 0, 0, 0.0312], ["C", "3a", 0, 0, 0.1146], ["C", "3a", 0, 0, 0.2395], ["C", "3a", 0, 0, 0.3229], ["C", "3a", 0, 0, 0.4896], ["C", "3a", 0, 0, 0.6147], ["C", "3a", 0, 0, 0.7397], ["C", "3a", 0, 0, 0.8646]], "relaxed_in": "r²SCAN", "starting_structure": "a measured one from the Crystallography Open Database"}, "ground_state": {"method": "r²SCAN", "program": "our DFT code", "energy_above_hull_meV_per_atom": 0, "magnetic_order": "none"}, "notes_on_the_results": {"notes": ["The limits are from vacancies of Si and C; interstitial Si and C. Of the sites of Si and C, only three each were calculated. Net charges are in brackets, with any spin. With its electrons paired, each is taken at its usual charges, or, if it has none, at growing charges of both signs, up to one that is too great for it, and beyond 4 only as far as its ions' full charges lead. Unpaired electrons are tried where one of those states has a level for them. A listed state needn't be the defect's stable one anywhere in the gap, and at a high charge may include carriers that the host traps beside it. The supercell has 144 atoms, and its images lie 9.2 Å apart. There, at one mean-value k-point, away from Γ, VASP relaxed 60 defect structures with PBEsol, and then, with r²SCAN, each defect's best at each charge that it held. A relaxation stops, often at its first step in the second functional, once it is predicted to gain under 4 meV more in the first or 8 meV in the second, and that gain is counted. One that runs out of steps may have up to 50 meV left. The size correction (after Kumagai and Oba) uses a static permittivity of 9.8 to 10.1 by axis.", "Aligned by the mean electrostatic potential, HSE06's valence-band top lies 0.49 eV below r²SCAN's, and its conduction-band bottom 0.02 eV above r²SCAN's, whose gap is 2.10 eV with the supercell's settings. The chemical potentials are bounded by the crystal's competing phases, calculated in our DFT code with r²SCAN at 0 K. Any lower form of its own formula is ignored.", "p-type limit: −0.64 eV, counted from the valence-band top into the gap, and so inside the band. Only with the Fermi level there would the C vacancy (2+) cost nothing. This is in the growth that favours p-type doping most, with chemical potentials, counted from the elements at 0 K, of −0.60 eV for Si and 0.00 eV for C, in equilibrium with elemental C.", "In that growth, with the Fermi level at the valence-band top, the formation energies, in the order in which the donors would pin it, are 1.29 eV for the C vacancy (2+), 3.31 eV for interstitial Si (4+), 5.58 eV for interstitial C (4+), 4.61 eV for interstitial Si (3+, spin 1/2), 5.56 eV for interstitial C (3+, spin 1/2), 3.89 eV for interstitial C (2+), 2.87 eV for the C vacancy (+, spin 1/2) and 4.88 eV for interstitial C (+, spin 1/2). Where a defect costs more at a greater charge, by these energies it never takes that charge with the Fermi level in the gap. Around the C vacancy (2+), its 4 nearest Si (at first 1.89 Å away) move about 0.15 Å outwards.", "n-type limit: −1.85 eV, counted from the conduction-band bottom into the gap, and so inside the band. Only with the Fermi level there would the Si vacancy (4−) cost nothing. This is in the growth that favours n-type doping most, with chemical potentials, counted from the elements at 0 K, of 0.00 eV for Si and −0.60 eV for C, in equilibrium with elemental Si.", "In that growth, with the Fermi level at the conduction-band bottom, the formation energies, in the order in which the acceptors would pin it, are 7.41 eV for the Si vacancy (4−), 6.55 eV for the Si vacancy (3−, spin 1/2), 4.64 eV for the C vacancy (2−), 6.30 eV for the Si vacancy (2−, spin 1), 8.16 eV for interstitial C (2−), 4.38 eV for the C vacancy (−, spin 1/2), 6.46 eV for the Si vacancy (−, spin 3/2) and 7.55 eV for interstitial C (−, spin 1/2). Where a defect costs more at a greater charge, by these energies it never takes that charge with the Fermi level in the gap. Around the Si vacancy (4−), its 4 nearest C (at first 1.89 Å away) move about 0.15 Å outwards.", "HSE06 often falls short in a gap this wide. DD-RSH-CAM, a hybrid whose exact exchange follows the crystal's screening in r²SCAN, puts the band edges 2.8 eV apart, by our DFT code and without spin–orbit coupling. With its edges in place of HSE06's, the same defects would give a p-type limit of −0.58 eV and an n-type limit of −1.69 eV. In our tests on four oxides and nitrides, published n-type limits lay within about 0.2 eV of DD-RSH-CAM's, and three p-type ones between the two hybrids'.", "The C vacancy (4+) and the C vacancy (3+) are left out, since each doesn't hold that charge here, and takes electrons from the valence band or from distant atoms. The C vacancy (4−), the C vacancy (3−), interstitial C (4−) and interstitial C (3−) are left out, since each doesn't hold that charge here, and gives electrons to the conduction band or to distant atoms. Whether a defect holds a charge was tested only in PBEsol or r²SCAN, so a state that is left out might be held with the Fermi level between r²SCAN's band edge and HSE06's. The p-type limit lies beyond r²SCAN's own band edge, so such a state could pin the Fermi level sooner. Far inside a band, a charge state that wasn't calculated can form first. So may one that the defect doesn't hold at the band's edge. Such a limit can therefore be too hopeful, by up to about 1 eV."]}, "run_times": {"this_property": ["Our DFT code, r²SCAN single point (16 atoms, 64 k-points): 6 s on 4 vCPUs (Intel Xeon 6975P-C).", "Our DFT code, HSE06 single point with band energies (16 atoms, 64 k-points, bands at 1 k-point): 32 s on 16 vCPUs (Intel Xeon).", "Our DFT code, r²SCAN single point with band energies (16 atoms, 121 k-points, bands at 4 k-points): 5 s on 4 vCPUs (AMD EPYC 9R45).", "Our DFT code, r²SCAN DFPT Γ-point phonons, permittivity and Born charges with their ground state (16 atoms, 64 k-points, further k-points of its own for the field's response): 25 s on 16 vCPUs (AMD EPYC).", "pydefect, finite-size charge corrections, 78 runs: 2 to 4 s each on 4 vCPUs, summing to 3.1 min.", "Our DFT code, r²SCAN DFPT permittivity and Born charges with their ground state (16 atoms, 64 k-points, further k-points of its own for the field's response): 16 s on 16 vCPUs (AMD EPYC).", "Our DFT code, RPA@r²SCAN dielectric matrix at one q-point with its ground state (16 atoms, 16 k-points, 690 empty bands, 150 eV screening cutoff): 20 s on 16 vCPUs (AMD EPYC).", "Our DFT code, DD-RSH-CAM single point (16 atoms, 64 k-points): 18 s on 16 vCPUs (AMD EPYC).", "Our DFT code, DD-RSH-CAM's screened stand-in single point with band energies (16 atoms, 64 k-points, bands at 1 k-point): 31 s on 16 vCPUs (Intel Xeon).", "Its runs, timed or not, include those on the perfect crystal, and any on an element, but not those behind its hull of competing phases."]}}